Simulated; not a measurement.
{"formula": "CaHCl", "space_group": "P4/nmm", "property": "Seebeck coefficient against doping and temperature", "of": {"carriers": "electrons"}, "method": {"name": "Boltzmann equation at a constant relaxation time, on r²SCAN's bands with spin–orbit coupling", "program": "The DFT code and BoltzTraP2 26.3.1", "known_error": "In our only tests with gaps over 1 eV in r²SCAN, on three oxides and TiCoSb, whose gaps reach 2.2 eV, it fell short of all 14 measured coefficients, typically by a third."}, "notes": ["BoltzTraP2 interpolated the bands from 119 k-points that symmetry leaves distinct, and misses further points near the edges by about 1 meV.", "Each mass is that of one parabolic band with as many electrons and the same conductivity or Seebeck coefficient.", "The values without an axis are for grains of all orientations side by side.", "While one sign of carrier conducts, the coefficient depends on how the relaxation time changes with energy, and not on its length. The second set of values has scattering in proportion to the density of states, which in doped crystals missed measurements by more, nearly always falling short, and sometimes had the wrong sign.", "The highest power factor is sought among the dopings of 10¹⁷ to 10²¹ per cm³ that give the coefficient the carriers' own sign, and leave the Fermi level within 0.5 eV of the gap.", "Doping only moves the Fermi level in the static crystal's bands, which is crude at 10²¹ per cm³. Phonon drag and polarons are left out, and whether the crystal can be so doped or so heated isn't calculated.", "The remaining notes are on the crystal's structure and ground state.", "The gap in r²SCAN is typically 20 to 30% too narrow, by our tests."], "structure": {"origin_choice": 2, "cell": {"a": 3.806, "c": 6.914}, "sites": [["Ca", "2c", 0.25, 0.25, 0.1914], ["H", "2a", 0.75, 0.25, 0], ["Cl", "2c", 0.25, 0.25, 0.6532]], "relaxed_in": "r²SCAN", "starting_structure": "a calculated one from the Materials Project"}, "values": {"net_doping_per_cm3": [1e+18, 1e+19, 1e+20, 1e+21], "seebeck_coefficient_microvolt_per_K": {"300 K": [-447, -253, -93, -23], "600 K": [-538, -342, -160, -47], "900 K": [-594, -396, -208, -73]}, "seebeck_coefficient_with_scattering_by_density_of_states_microvolt_per_K": {"300 K": [-396, -207, -61, -17], "600 K": [-486, -290, -114, -26], "900 K": [-537, -340, -154, -31]}, "seebeck_coefficient_by_axis_microvolt_per_K": {"a": {"300 K": [-448, -254, -94, -26], "600 K": [-541, -344, -163, -51], "900 K": [-598, -401, -213, -73]}, "c": {"300 K": [-443, -250, -87, 7], "600 K": [-527, -330, -144, -8], "900 K": [-572, -374, -182, -69]}}, "conductivity_over_relaxation_time_1e18_per_ohm_m_s": {"300 K": [0.042, 0.42, 4.0, 31], "600 K": [0.04, 0.4, 3.9, 31], "900 K": [0.038, 0.38, 3.7, 30]}, "conductivity_over_relaxation_time_by_axis_1e18_per_ohm_m_s": {"a": {"300 K": [0.051, 0.5, 4.9, 42], "600 K": [0.049, 0.49, 4.8, 42], "900 K": [0.048, 0.48, 4.7, 41]}, "c": {"300 K": [0.024, 0.24, 2.2, 8.2], "600 K": [0.022, 0.22, 2.1, 8.1], "900 K": [0.02, 0.19, 1.8, 8.6]}}, "fermi_level_above_the_conduction_band_bottom_eV": {"300 K": [-0.07, 0.0, 0.1, 0.44], "600 K": [-0.19, -0.07, 0.08, 0.43], "900 K": [-0.34, -0.16, 0.04, 0.42]}, "conductivity_mass_in_electron_masses": {"300 K": [0.67, 0.68, 0.7, 0.91], "600 K": [0.7, 0.7, 0.72, 0.92], "900 K": [0.74, 0.74, 0.76, 0.94]}, "seebeck_mass_in_electron_masses": {"300 K": [0.7, 0.7, 0.71, 0.78], "600 K": [0.71, 0.71, 0.72, 0.79], "900 K": [0.73, 0.73, 0.74, 0.83]}, "highest_power_factor_over_relaxation_time_1e10_W_per_m_K2_s": {"300 K": 3.6, "600 K": 10, "900 K": 18}, "doping_at_that_power_factor_per_cm3": {"300 K": 5e+19, "600 K": 2e+20, "900 K": 3e+20}, "seebeck_coefficient_at_that_power_factor_microvolt_per_K": {"300 K": -131, "600 K": -132, "900 K": -135}, "gap_of_these_bands_eV": 4.25}, "ground_state": {"method": "r²SCAN", "program": "dft", "energy_above_hull_meV_per_atom": 0, "magnetic_order": "none"}, "notes_on_the_results": {"notes": ["The bands have a gap of 4.25 eV, against a gap of 4.25 eV without spin–orbit coupling.", "Within 0.3 eV of their bottom, the conduction bands have minima at Z (one valley). Valleys with a barrier of under 15 meV between them count as one."]}, "run_times": {"this_property": ["r²SCAN+SOC single point with band energies, 2 runs (6 atoms, 100 k-points): 12 s (bands at 50 k-points) and 12 s (bands at 20 k-points) on 4 vCPUs.", "r²SCAN+SOC single point with band energies (6 atoms, 100 k-points, bands at 69 k-points): 7 s on 16 vCPUs (AMD EPYC).", "BoltzTraP2, band interpolation and Boltzmann transport (6 atoms, 4 bands, 119 irreducible k-points): 5 s on 4 vCPUs (AMD EPYC).", "BoltzTraP2, band interpolation and search for valleys (6 atoms, 4 bands, 119 irreducible k-points): 3 s on 4 vCPUs (AMD EPYC).", "Together these used 4.0 vCPU-minutes."]}}